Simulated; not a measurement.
{"series": "XPS lines: one dangling bond's passivants (at H111, a dangling bond on Si, backed by three Si) in a stack of HfO₂ on Si(001), by the passivant", "what_changes": "the passivant. The atom with the hole differs too, as each member says", "about": "These values are gathered from the members' own records, and the series may have further members that aren't given here. A pair of members is compared in the methods that have both. The methods disagree on it if two put it in opposite orders, each by more than any stated margin, and it's otherwise too close to tell if one is within that margin. Signs are counted likewise. A percentage is null where the mean size is within the margin. Agreement between methods doesn't show that they're right.", "quantities": [{"quantity": "the change that the defect makes in an atom's O 1s binding energy, in eV, with the defect in charge 0", "methods_and_checks": ["XPS binding energies by ΔSCF in VASP 6.6.1, with plane waves to 420 eV and PAW potentials, in the screened hybrid HSE06, the meta-GGA r²SCAN and the GGA PBEsol, each self-consistent. A binding energy is the total energy with one core electron taken from one atom, less the ground state's, with the atoms held. The valence electrons relax about the hole. The hole is spherical and has no spin, and the other core electrons are frozen, so there are no multiplets, spin–orbit splittings, satellites or widths. The structures were relaxed beforehand in our DFT code's HSE06. The runs have the one k-point (¼, ¼, ¼). The electron leaves the cell, and the hole's periodic images are removed by this study's own solution of Komsa and Pasquarello's model, with the layers' calculated optical permittivities. That leaves a lone hole at its nearest interface, with the thick layer on each side going on for ever, and with any layer of under 8.5 Å between them as it is. No layer has free carriers. The defect has the lowest form that a search found near its site, from starts that were built by rule or proposed by learned potentials. It's named as it was built, and its bonds show what it became. Only a few of the added and near atoms have a hole. Most near ones were picked for a bond to an added atom or for the largest change of their potential in our DFT code, so they aren't typical. Each charge has the spin that a search for lower electronic states found in our DFT code, and keeps it with the hole. Of the charges that stayed at the defect, those given are up to three that HSE06 has lowest as the Fermi level crosses the gap of Si, with the one at its top, and the neutral one of a bare O vacancy. None under −4 was tried, and those over +4 only for some impurities and added protons. The defect's own images are removed by that model too, with static permittivities, and its cell is lined up with the clean stack at the far atoms. Each binding energy is calculated as a difference from the same line in a gas, and put on an absolute scale by the measured O 1s at 539.9 eV in H₂O (as given in Huang, J. Chem. Theory Comput., 20, 7990, 2024). A shift uses no measured value. The valence edge of Si is its bulk's, at the layer's middle in the clean stack, in each functional's own bands, and a crystal's includes spin–orbit coupling. Its distance from this cell's last filled level is our DFT code's, with r²SCAN's for PBEsol. A measurement from the Fermi level is higher by that level's height over the edge. Against measurements, this study's HSE06 values (r²SCAN's at metals) were off on average by 0.32 eV (28.4%) in 55 shifts of atoms at interfaces or defects (with the right sign in 50 of the 51 of 0.3 eV or more), 0.33 eV (12.1%) in 16 shifts between layers (with the right sign in 16 of the 16 of 0.3 eV or more) and 0.42 eV (42% of a typical shift of 1 eV) in 38 lines counted from another element's or from a metal's Fermi level. Our marks are 25% with nine right signs in ten for each of the first two groups, and 0.5 eV for the third. By those, the first misses. Without GeO₂'s values, whose miss led us to change Ge's PAW file, the first group was 0.29 eV (26.6%) off, and the first misses. 49 more measured values have no calculated one. A measured peak's assignment to a bonding is itself often inferred, and some were measured on another shell, as Ga's and Ge's 3d. Of the shifts in the first two groups, O's 12 were 0.50 eV (32.1%) off. As a test of the frozen core, HSE06's shifts between gas molecules were set against all-electron ΔSCF in PySCF: O 1s was, on average over 15 shifts, 0.02 eV (1%) off. Each value is one atom's, in one small model, and atoms of one bonding differ by a few tenths of an eV in a glass. The core is frozen but for the hole."], "members": [{"member": "a dangling bond on Si, backed by three Si, with Cl (built at H111), 0.3 Å into the amorphous HfO₂ from interface 1: O192, 3.2 Å from the defect's centre, with bonds to three Hf", "HSE06": -0.08, "r²SCAN": -0.08, "PBEsol": -0.08}, {"member": "a dangling bond on Si, backed by three Si, with F (built at H111), 0.1 Å into the amorphous HfO₂ from interface 1: O192, 3.1 Å from the defect's centre, with bonds to three Hf", "HSE06": -0.04, "r²SCAN": -0.02, "PBEsol": -0.03}, {"member": "a dangling bond on Si, backed by three Si, with N in place of the Si (built at H111 and Si100), 1.0 Å into the Si from interface 1: O105, 4.3 Å from the defect's centre, with bonds to two Si and one Hf", "HSE06": 0.02, "r²SCAN": 0.01, "PBEsol": 0.01}, {"member": "a dangling bond on Si, backed by three Si, with OH (built at H111), 0.5 Å into the amorphous HfO₂ from interface 1: O192, 2.5 Å from the defect's centre, with bonds to three Hf", "HSE06": 0.31, "r²SCAN": 0.32, "PBEsol": 0.32}, {"member": "a dangling bond on Si, backed by three Si, with P in place of the Si (built at H111 and Si100), 0.5 Å into the Si from interface 1: O192, 3.4 Å from the defect's centre, with bonds to three Hf", "HSE06": -0.02, "r²SCAN": -0.01, "PBEsol": -0.02}], "agreement": {"margin": 0.1, "all methods": {"on_each_member's_sign": {"agree": 1, "disagree": 0, "too_close_to_tell": 4}, "on_each_pair's_order": {"agree": 4, "disagree": 0, "too_close_to_tell": 6}}, "r²SCAN against HSE06": {"on_each_member's_sign": {"agree": 1, "disagree": 0, "too_close_to_tell": 4}, "on_each_pair's_order": {"agree": 4, "disagree": 0, "too_close_to_tell": 6}, "mean_difference": 0.006, "mean_absolute_difference_as_percent_of_the_mean_size": null, "mean_absolute_difference_in_changes_between_members_as_percent_of_their_mean_size": 8.3}, "PBEsol against HSE06": {"on_each_member's_sign": {"agree": 1, "disagree": 0, "too_close_to_tell": 4}, "on_each_pair's_order": {"agree": 4, "disagree": 0, "too_close_to_tell": 6}, "mean_difference": 0.002, "mean_absolute_difference_as_percent_of_the_mean_size": null, "mean_absolute_difference_in_changes_between_members_as_percent_of_their_mean_size": 6.0}}}, {"quantity": "the change that the defect makes in an atom's Si 2p binding energy, in eV, with the defect in charge 0", "methods_and_checks": ["XPS binding energies by ΔSCF in VASP 6.6.1, with plane waves to 420 eV and PAW potentials, in the screened hybrid HSE06, the meta-GGA r²SCAN and the GGA PBEsol, each self-consistent. A binding energy is the total energy with one core electron taken from one atom, less the ground state's, with the atoms held. The valence electrons relax about the hole. The hole is spherical and has no spin, and the other core electrons are frozen, so there are no multiplets, spin–orbit splittings, satellites or widths. The structures were relaxed beforehand in our DFT code's HSE06. The runs have the one k-point (¼, ¼, ¼). The electron leaves the cell, and the hole's periodic images are removed by this study's own solution of Komsa and Pasquarello's model, with the layers' calculated optical permittivities. That leaves a lone hole at its nearest interface, with the thick layer on each side going on for ever, and with any layer of under 8.5 Å between them as it is. No layer has free carriers. The defect has the lowest form that a search found near its site, from starts that were built by rule or proposed by learned potentials. It's named as it was built, and its bonds show what it became. Only a few of the added and near atoms have a hole. Most near ones were picked for a bond to an added atom or for the largest change of their potential in our DFT code, so they aren't typical. Each charge has the spin that a search for lower electronic states found in our DFT code, and keeps it with the hole. Of the charges that stayed at the defect, those given are up to three that HSE06 has lowest as the Fermi level crosses the gap of Si, with the one at its top, and the neutral one of a bare O vacancy. None under −4 was tried, and those over +4 only for some impurities and added protons. The defect's own images are removed by that model too, with static permittivities, and its cell is lined up with the clean stack at the far atoms. Each binding energy is calculated as a difference from the same line in a gas, and put on an absolute scale by the measured Si 2p at 107.3 eV in SiH₄ (as given in Ozaki, arXiv:1607.05544, 2016). A shift uses no measured value. The valence edge of Si is its bulk's, at the layer's middle in the clean stack, in each functional's own bands, and a crystal's includes spin–orbit coupling. Its distance from this cell's last filled level is our DFT code's, with r²SCAN's for PBEsol. A measurement from the Fermi level is higher by that level's height over the edge. Against measurements, this study's HSE06 values (r²SCAN's at metals) were off on average by 0.32 eV (28.4%) in 55 shifts of atoms at interfaces or defects (with the right sign in 50 of the 51 of 0.3 eV or more), 0.33 eV (12.1%) in 16 shifts between layers (with the right sign in 16 of the 16 of 0.3 eV or more) and 0.42 eV (42% of a typical shift of 1 eV) in 38 lines counted from another element's or from a metal's Fermi level. Our marks are 25% with nine right signs in ten for each of the first two groups, and 0.5 eV for the third. By those, the first misses. Without GeO₂'s values, whose miss led us to change Ge's PAW file, the first group was 0.29 eV (26.6%) off, and the first misses. 49 more measured values have no calculated one. A measured peak's assignment to a bonding is itself often inferred, and some were measured on another shell, as Ga's and Ge's 3d. Of the shifts in the first two groups, Si's 36 were 0.20 eV (10.8%) off. As a test of the frozen core, HSE06's shifts between gas molecules were set against all-electron ΔSCF in PySCF: Si 2p was, on average over 5 shifts, 0.26 eV (12%) too large. Each value is one atom's, in one small model, and atoms of one bonding differ by a few tenths of an eV in a glass. The core is frozen but for the hole."], "members": [{"member": "a dangling bond on Si, backed by three Si, with Cl (built at H111), 0.3 Å into the amorphous HfO₂ from interface 1: Si100, bonded to the added Cl, with bonds to three Si and one Cl", "HSE06": 0.82, "r²SCAN": 0.79, "PBEsol": 0.74}, {"member": "a dangling bond on Si, backed by three Si, with F (built at H111), 0.1 Å into the amorphous HfO₂ from interface 1: Si100, bonded to the added F, with bonds to three Si and one F", "HSE06": 1.1, "r²SCAN": 1.08, "PBEsol": 1.0}, {"member": "a dangling bond on Si, backed by three Si, with N in place of the Si (built at H111 and Si100), 1.0 Å into the Si from interface 1: Si91, bonded to the added N, with bonds to three Si and one N", "HSE06": 0.98, "r²SCAN": 0.93, "PBEsol": 0.82}, {"member": "a dangling bond on Si, backed by three Si, with OH (built at H111), 0.5 Å into the amorphous HfO₂ from interface 1: Si100, bonded to the added O, with bonds to three Si and one O", "HSE06": 0.58, "r²SCAN": 0.58, "PBEsol": 0.54}, {"member": "a dangling bond on Si, backed by three Si, with P in place of the Si (built at H111 and Si100), 0.5 Å into the Si from interface 1: Si91, bonded to the added P, with bonds to three Si and one P", "HSE06": 0.39, "r²SCAN": 0.39, "PBEsol": 0.35}], "agreement": {"margin": 0.1, "all methods": {"on_each_member's_sign": {"agree": 5, "disagree": 0}, "on_each_pair's_order": {"agree": 9, "disagree": 0, "too_close_to_tell": 1}}, "r²SCAN against HSE06": {"on_each_member's_sign": {"agree": 5, "disagree": 0}, "on_each_pair's_order": {"agree": 10, "disagree": 0}, "mean_difference": -0.02, "mean_absolute_difference_as_percent_of_the_mean_size": 2.6, "mean_absolute_difference_in_changes_between_members_as_percent_of_their_mean_size": 7.1}, "PBEsol against HSE06": {"on_each_member's_sign": {"agree": 5, "disagree": 0}, "on_each_pair's_order": {"agree": 9, "disagree": 0, "too_close_to_tell": 1}, "mean_difference": -0.084, "mean_absolute_difference_as_percent_of_the_mean_size": 10.9, "mean_absolute_difference_in_changes_between_members_as_percent_of_their_mean_size": 16.5}}}]}